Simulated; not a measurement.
{"material": "amorphous Al₄₅Si₄₃P₁₂ oxide", "nominal_atomic_percent": {"Al": 15.87, "O": 64.73, "P": 4.23, "Si": 15.17}, "how_its_cells_were_made": "The learned potential PET-MAD-S 1.6 cooled 6 melts of about 99 atoms (starting temperature 3900 to 4200 K) at 85 to 93 K/ps, with its pressure corrected to DFT's, to 45% of their starting temperature, and then to 300 K in a few ps. VASP, in r²SCAN+rVV10 without spin, then relaxed each glass's atoms and volume at 0 K. Springs kept the hot anions from pairing. So fast a quench leaves more disorder than a real glass has, and the composition may really crystallise or unmix.", "cell": "Number 6 of 6. One cell's values scatter about the glass's.", "atoms_in_the_cell": {"Al": 16, "O": 64, "P": 4, "Si": 15}, "structure": {"method": "A learned potential's quench, last relaxed in r²SCAN+rVV10 by our DFT code.", "cubic_cell_side_angstrom": 10.866, "positions_angstrom": {"Al": [[0.25, 7.86, 10.57], [8.99, 5.14, 3.37], [0.69, 9.41, 5.2], [2.45, 3.92, 10.41], [9.83, 10.38, 2.89], [6.26, 3.82, 1.85], [5.02, 7.6, 3.55], [4.73, 7.74, 8.67], [8.98, 2.45, 2.54], [1.98, 0.99, 2.63], [10.63, 9.9, 7.92], [4.76, 1.74, 2.88], [6.8, 0.33, 9.67], [1.85, 7.8, 7.98], [3.04, 5.55, 6.63], [6.98, 0.52, 1.82]], "O": [[8.11, 3.35, 9.79], [9.9, 1.55, 9.37], [0.91, 7.07, 9.19], [6.93, 6.11, 6.53], [2.97, 1.89, 6.41], [6.47, 3.94, 5.18], [3.38, 6.96, 7.63], [3.67, 0.87, 1.58], [10.85, 4.84, 2.93], [8.18, 8.4, 6.08], [1.36, 2.76, 9.7], [1.92, 10.59, 5.35], [5.85, 8.37, 7.46], [5.69, 6.38, 9.22], [5.87, 0.46, 3.41], [8.19, 7.36, 8.41], [1.03, 8.13, 4.07], [1.33, 3.5, 5.03], [7.44, 9.61, 9.53], [1.7, 4.73, 0.85], [1.78, 6.34, 5.59], [2.78, 0.51, 10.25], [7.33, 10.78, 5.42], [5.65, 5.97, 3.58], [7.9, 3.89, 2.6], [5.17, 0.77, 10.23], [8.92, 9.16, 2.04], [5.97, 8.84, 4.28], [3.31, 1.24, 3.88], [0.37, 7.0, 1.24], [4.06, 4.88, 5.44], [0.62, 10.82, 2.67], [2.23, 4.24, 7.38], [5.85, 3.79, 8.83], [3.64, 4.96, 9.73], [4.92, 8.59, 10.35], [4.95, 3.55, 3.17], [8.87, 5.03, 5.09], [7.89, 3.73, 7.33], [8.66, 6.56, 2.5], [9.38, 10.63, 7.04], [1.24, 9.33, 10.84], [9.68, 2.64, 0.96], [5.85, 4.72, 0.47], [3.73, 2.73, 0.03], [7.86, 0.97, 0.08], [10.02, 9.11, 9.3], [6.1, 2.06, 1.64], [0.5, 2.24, 7.23], [1.48, 2.63, 2.55], [10.01, 2.67, 3.88], [3.49, 7.71, 4.4], [2.15, 6.13, 3.06], [2.85, 9.15, 8.69], [0.98, 0.14, 8.69], [7.01, 1.59, 8.39], [9.1, 7.62, 10.85], [8.52, 0.76, 2.68], [4.62, 8.16, 1.92], [6.85, 7.69, 0.99], [0.7, 8.79, 6.9], [4.64, 10.79, 5.67], [6.15, 10.02, 1.11], [9.86, 9.89, 4.66]], "P": [[2.11, 7.07, 4.29], [3.93, 1.25, 0.06], [7.18, 3.11, 8.55], [5.6, 8.62, 0.83]], "Si": [[1.76, 3.0, 6.51], [5.92, 10.35, 4.74], [7.6, 4.74, 6.01], [7.2, 7.59, 7.12], [5.22, 4.65, 4.4], [8.63, 9.93, 5.82], [2.02, 10.08, 9.7], [8.43, 7.75, 1.5], [1.04, 5.72, 1.87], [0.56, 3.35, 3.63], [3.21, 0.64, 5.41], [5.22, 5.01, 9.88], [8.96, 2.12, 10.54], [8.55, 8.47, 9.5], [0.51, 1.8, 8.78]]}}, "density": {"method": "The volume that VASP's r²SCAN+rVV10 gave after the learned potential's quench.", "known_error": "It was 4% from the measured density (root mean square) in 45 oxide glasses and dense films.", "g_per_cm3": 2.59}, "thermal_conductivity": {"method": "Calculated by the harmonic theory of Allen and Feldman, in r²SCAN+rVV10 without spin, by our plane-wave PAW DFT code. That relaxed the cell's atoms again at its volume, to 0.003 eV/Å, and found its force constants by perturbation theory, at 500 eV and Γ. They were interpolated to 4×4×4 wavevectors, with the long-ranged forces of the Born charges. A mode's diffusivity sums its couplings to the others by the heat flux, and we gave that sum's delta function a Gaussian's standard deviation of 1.5 meV, which is four spacings of the lower half of the modes. The modes have Bose–Einstein statistics, and the structure is frozen at every temperature. Anharmonicity, the long free paths of sound waves, any electrons' heat and a film's interfaces are left out.", "known_error": "It usually reads low, and it failed its check on films. For about 55 bulk oxide glasses at room temperature, it gave a median 0.8 of the measured value, and 0.65 to 1.1 for eight in ten. About a quarter of those were measured as diffusivities, which we multiplied by our own heat capacities. For 19 oxide and nitride films the median was 0.8 too, but that range was 0.5 to 1.6, and it predicted the changes between one laboratory's films no better than assuming none. In–Zn and In–Ga–Zn oxides read 0.45 to 0.75, and no oxide of Hf or Zr could be checked. Other temperatures are nearly unchecked, and the cold values can be much lower still, as Si₃N₄'s was at 100 K.", "cautions": ["Some of these results are doubtful; see the notes after them."], "at_300_k_w_per_m_k": 1.02, "along_x_y_and_z_at_300_k_w_per_m_k": [0.999, 1.03, 1.02], "by_temperature_w_per_m_k": {"100 K": 0.474, "150 K": 0.682, "200 K": 0.83, "250 K": 0.936, "300 K": 1.02, "400 K": 1.12, "500 K": 1.19, "600 K": 1.23}, "notes_on_the_results": {"cautions": ["In this cell, some interpolated modes away from Γ are imaginary, and are left out."]}}, "dielectric_response": {"method": "Perturbation theory in r²SCAN+rVV10 by our DFT code, on a shifted 2×2×2 mesh, with the ions' part from the harmonic modes at Γ. One soft mode can dominate that part in a cell.", "known_error": "These weren't themselves checked against measurements. In 356 oxide cells both constants were a median 2% above those of a method in VASP, whose static constant erred by about 25% against measured oxides. That one was 1.6 to 1.8 times too high for five of nine films with much La or Zr, and only 0.4 to 0.6 of the four highest measured constants, those of Nb₂O₅, SrTa₂O₆, LaLuO₃ and a bismuth borate.", "electronic_dielectric_constant": 2.4, "static_dielectric_constant": 5.43, "mean_born_charges_e": {"Al": 2.76, "O": -1.66, "P": 3.55, "Si": 3.19}}, "run_times": ["r²SCAN+rVV10 relaxation, perturbation theory with a field and Allen–Feldman sums in our DFT code (99 atoms): 327 s on 16 vCPUs (AMD EPYC)."]}